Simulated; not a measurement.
{"property": "formation energy and charge levels of a defect in a 2D semiconductor or insulator", "host": "monolayer SnSe₂ (1T)", "formula": "SnSe2", "defect": "Au on a site of Se", "symbol": "Au_Se", "series": ["Atoms on a site of Se, in monolayer SnSe₂, with what is put in changing", "Monolayers with Au on the site of an anion, with the host changing"], "method": "Plane-wave PAW DFT in our DFT code, on a free-standing monolayer that repeats only in its plane, with no symmetry and no vibrations. r²SCAN+rVV10 made 59 rough relaxations in a cell of 36 sites at one k-point, from different sites, remade bonds, random moves and net spins, and from the lowest neutral shapes among 120 relaxations in a learned potential. The search had no starts from the learned potential PET-MAD. In 3,051 other cases its starts gave a neutral form over 0.1 eV (4% of a typical gap) below the other first starts' in 1.0%, and such a form of another defect in 2.4%. That test covered only neutral states. r²SCAN+rVV10 relaxed the lowest few at each charge in the main cell of 108 sites at Γ, and HSE06, which has no dispersion here, relaxed the lowest few of those, and each charge's shape at the next. r²SCAN+rVV10 also tried HSE06's lowest. rev-vdW-DF2 relaxed only r²SCAN+rVV10's lowest, or failing that HSE06's. Each of these three functionals has its own lattice, which is held. Forces were brought under 0.025 eV/Å. The charges from −2 to +2 were tried. The screened hybrid is a single point on HSE06's structure. It is r²SCAN with a share of exact exchange that follows the sheet's calculated screening, from 10% at short range to 100% at long range. Spin–orbit coupling is only in the values that name it, which are single points with any moment along the normal. Each listed charge's lowest state in the main cell was tested by our DFT code's search for lower electronic states. A charged cell is corrected to a lone defect by our own form of the dielectric-slab correction (after Komsa and others, Phys. Rev. X 4, 031044), with r²SCAN+rVV10's static polarisabilities and the far atoms' potentials.", "lab_check_and_known_error": "This kind missed its lab check for levels, sites and ionisation energies, and passed it for the type of doping. The levels were measured by tunnelling in Mo and W dichalcogenides on substrates, while these sheets are free, and are themselves uncertain by 0.1 to 0.35 eV. With spin–orbit shifts added, HSE06's one-electron levels missed 21 measured depths by 0.30 eV on average (14% of the gap, against a mark of 10%), mostly by being shallower, and ordered 87% of clearly different pairs rightly. Its charge transition levels missed 12 by 0.29 eV (15%), the screened hybrid's by 0.27 (14%), and both ordered only 55% rightly. HSE06 had the measured type of doping in 24 of 26 cases, and the site, shape or spin in 10 of 14, some of them measured on thicker crystals, and two hosts' ionisation energies missed by 3% on average. Before doubtful measurements were set aside those were 25 of 29, 10 of 15 and, for three hosts, 6%. No formation energy was checked against a measurement. In r²SCAN+rVV10, and mostly in Mo and W dichalcogenides, a cell about twice as large moved formation energies and levels by 0.02 eV on average (under 1% of the mean energy or gap), though a shallow carrier's can move by 0.2. In that functional VASP repeated 49 formation energies to 0.02 eV on average (0.7% of their mean size), and 99 levels to under 0.01 eV (0.3% of the gap). In 59 cases from across this kind, a search with three times the starts found an HSE06 state that was over 0.1 eV lower (4% of a typical gap) at 10 of 195 charges, by up to 0.85 eV, though at none in a Mo or W dichalcogenide.", "definitions": "A defect counts as named while its guests stay near their sites and no other atom leaves its own by most of a bond. Other defects of the same atoms, such as swaps, weren't searched in full. Charge transition levels are thermodynamic, between the lowest shapes and spins found at each charge, and include the weakly screened energy of charging a sheet in vacuum. Of the band gaps, only the screened hybrid's and G₀W₀'s have that energy too, so a level just beyond another method's edge (a negative depth) can be inside a free sheet's gap. The screened hybrid's depths can be a few tenths of an eV too large, as its gap is mostly wider than G₀W₀'s and lacks spin–orbit coupling. A substrate or a dielectric would narrow the gap, and make donors and acceptors shallower. A carrier spreads over the cell if its mean weight on the outer half of the atoms is over 60% of that on all. A charge that is only such a carrier isn't counted, and a method that doesn't hold a charge has no value for its levels. A defect that is positive at mid-gap acts as a donor, and one that is negative as an acceptor, while a neutral one may still be a deep trap. There two charges are given where a level lies within 0.1 eV, and a neutral defect's spread carrier counts as given up. The screening length is 2π times the in-plane polarisability. One-electron levels are Kohn–Sham eigenvalues above that method's valence band, aligned by the far atoms with no charge correction. They're among the ten bands on either side of the last filled one, less those that spread over the cell. Without spin or spin–orbit coupling each holds two electrons. HSE06's solid reservoirs have r²SCAN+rVV10's cells, which are scaled to its own minimum unless they hold layers, chains or molecules. In a limit that is rich in one of the host's elements, the monolayer sets the other's, and no further compound is considered. A method in which the monolayer is unstable against its elements has no such limits. Heights count from the bent sheet, and nearest atoms are in Å from the defect's middle, with z along the normal. Moments are Hirshfeld's. A small v is a vacancy.", "notes": ["At the charge +2, r²SCAN+rVV10 didn't hold a further hole at the defect.", "At the charge -1, HSE06 didn't hold a further electron at the defect.", "At the charge -2, r²SCAN+rVV10 didn't hold a further electron at the defect."], "host_values": {"lattice_constants_Å": {"HSE06": [3.823], "r²SCAN+rVV10": [3.815], "rev-vdW-DF2": [3.848]}, "bonds_in_HSE06_Å": {"Sn–Se": [2.7]}, "band_gap_eV": {"HSE06": 1.52, "screened hybrid": 2.36, "r²SCAN+rVV10": 1.1, "rev-vdW-DF2": 0.71, "r²SCAN+rVV10 with spin–orbit coupling": 1.08, "G₀W₀ from r²SCAN, on HSE06's structure": 2.19}, "valence_band_from_the_vacuum_eV": {"HSE06": -6.58, "screened hybrid": -7.05, "r²SCAN+rVV10": -6.34, "rev-vdW-DF2": -6.17, "r²SCAN+rVV10 with spin–orbit coupling": -6.29}, "static_screening_length_in_r²SCAN+rVV10_Å": 57.8, "carriers_trapped_by_the_perfect_sheet": {"about": "In the same cells and methods, the sheet with no defect was searched for a pair of holes or of electrons that traps itself, from joined atoms and broken bonds, and in HSE06 for a single carrier, from a few distortions. A positive depth means that they are lower trapped than in the band, and a negative one that the state is metastable. No barrier to trapping was calculated, and none of this was checked against a measurement.", "states": [{"carriers": "two holes", "structure_in_HSE06": "Of the host's atoms, these have drawn together: Se–Se from 3.82 to 2.39 Å. Of the host's atoms, these have drawn apart: Se–Sn from 2.70 to 3.85 Å (×2). The sheet bends by 0.2 Å across the cell.", "transition": "(+2/0)", "above_the_valence_band_eV": {"HSE06": -0.08, "screened hybrid": 0.24, "r²SCAN+rVV10": -0.44}}]}, "formation_energy_eV_per_formula_unit": {"HSE06": -1.22, "r²SCAN+rVV10": -1.11, "rev-vdW-DF2": -0.81}}, "formation_energy_when_neutral_eV": {"caution": "Some of these results are doubtful; see the notes after them.", "from fcc Au and solid Se (P3_121)": {"HSE06": 1.82, "r²SCAN+rVV10": 1.81, "rev-vdW-DF2": 1.2}, "on the two limits": "They are lower bounds, since a guest's own compounds with the host's elements may form first, which can raise them by several eV.", "Sn-rich, with Au from fcc Au": {"HSE06": 1.21, "r²SCAN+rVV10": 1.25, "rev-vdW-DF2": 0.8}, "Se-rich, with Au from fcc Au": {"HSE06": 1.82, "r²SCAN+rVV10": 1.81, "rev-vdW-DF2": 1.2}, "notes_on_the_results": {"caution": ["A carrier spreads over the cell, so this value depends on the cell's size. In r²SCAN+rVV10 it moves by +0.26 eV from Γ to the zone's boundary."]}}, "charge_with_the_Fermi_level_at_mid_gap": {"HSE06": "+1", "screened hybrid": "+1", "r²SCAN+rVV10": "+1", "rev-vdW-DF2": "+1"}, "charges_stable_within_the_gap": {"HSE06": [1, 0], "screened hybrid": [1, 0]}, "charge_transition_levels": [{"transition": "(+1/0)", "caution": "Some of these results are doubtful; see the notes after them.", "from_the_vacuum_eV": {"HSE06": -5.38, "screened hybrid": -5.39, "r²SCAN+rVV10": -5.52, "rev-vdW-DF2": -5.74, "r²SCAN+rVV10 with spin–orbit coupling": -5.5}, "above_the_valence_band_eV": {"HSE06": 1.2, "screened hybrid": 1.65, "r²SCAN+rVV10": 0.82, "rev-vdW-DF2": 0.43, "r²SCAN+rVV10 with spin–orbit coupling": 0.79}, "below_the_conduction_band_eV": {"HSE06": 0.32, "screened hybrid": 0.71, "r²SCAN+rVV10": 0.29, "rev-vdW-DF2": 0.28, "r²SCAN+rVV10 with spin–orbit coupling": 0.29}, "notes_on_the_results": {"caution": ["A carrier spreads over the cell, so this is a shallow, band-like level whose depth is mostly set by the cell's size, above all in the screened hybrid. In r²SCAN+rVV10 it moves by +0.16 eV from Γ to the zone's boundary."]}}], "agreement_of_the_methods": "HSE06, r²SCAN+rVV10 and rev-vdW-DF2 agree on the sign of the formation energy from the elements, and span 0.62 eV, or 34% of the largest. HSE06, screened hybrid, r²SCAN+rVV10 and rev-vdW-DF2 agree on its charge at mid-gap. From the vacuum, the 4 functionals' (+1/0) levels span 0.36 eV, or 24% of HSE06's gap.", "states": [{"charge": 1, "method": "HSE06", "net_spin_μB": 0, "structure": "One Au lies on a site of Se, with 3 Sn at 2.80 Å.", "Bader_charges_e": ["Au -0.42"], "one_electron_levels_in_the_gap_eV": {"HSE06": [], "r²SCAN+rVV10 with spin–orbit coupling": []}, "charge_correction_eV": 0.56, "nearest_atoms": ["Au 0.00 0.00 1.45", "Sn 0.00 -2.28 -0.16", "Sn 1.98 1.14 -0.17", "Sn -1.98 1.14 -0.16", "Se 1.89 3.25 1.50", "Se 3.76 0.02 1.50", "Se -1.90 3.25 1.50", "Se 1.87 -3.27 1.50", "Se -1.87 -3.27 1.50", "Se -3.77 0.02 1.50", "Se 0.00 2.20 -1.64", "Se 1.90 -1.10 -1.64", "Se -1.91 -1.10 -1.64"]}, {"charge": 0, "method": "HSE06", "net_spin_μB": 1, "structure": "One Au lies on a site of Se, with 3 Sn at 2.79 Å.", "Bader_charges_e": ["Au -0.42"], "electrons_spread_over_the_cell": 1, "one_electron_levels_in_the_gap_eV": {"HSE06": [], "r²SCAN+rVV10 with spin–orbit coupling": []}, "nearest_atoms": ["Au 0.00 0.00 1.45", "Sn -0.01 -2.28 -0.15", "Sn -1.98 1.14 -0.15", "Sn 1.98 1.14 -0.16", "Se -1.90 3.25 1.51", "Se 1.86 -3.27 1.51", "Se -3.77 0.00 1.51", "Se -1.88 -3.26 1.51", "Se 3.78 0.01 1.51", "Se 1.90 3.27 1.51", "Se -1.91 -1.10 -1.63", "Se 1.90 -1.12 -1.64", "Se -0.02 2.21 -1.64"]}], "run_times": ["r²SCAN+rVV10 single point in our DFT code (36 atoms): 18 s on 4 vCPUs (AMD EPYC).", "r²SCAN+rVV10 rough relaxations of the search, up to eight in turn, in our DFT code, 19 runs (36 atoms): 38 to 1,071 s each on 4 vCPUs (AMD EPYC 9755).", "relaxations with a learned potential, and not DFT (36 atoms): 2 s on one shared H100.", "r²SCAN+rVV10 single point in our DFT code, 4 runs (108 atoms): 45 to 204 s each on 16 vCPUs (AMD EPYC, AMD EPYC 9755).", "r²SCAN+rVV10 relaxation in our DFT code, 10 runs (108 atoms): 193 to 452 s each on 16 vCPUs (AMD EPYC 9755).", "HSE06 single point in our DFT code (108 atoms): 14 s on one H200.", "HSE06 relaxation in our DFT code, 4 runs (108 atoms): 13 to 29 s each on one H100.", "HSE06 search for a lower electronic state in our DFT code, 2 runs (108 atoms): 39 to 43 s each on one H100.", "r²SCAN+rVV10 search for a lower electronic state in our DFT code, 2 runs (108 atoms): 366 to 387 s each on 16 vCPUs (AMD EPYC 9755, Intel Xeon 6975P-C).", "screened hybrid single point in our DFT code (108 atoms): 36 s on one H200.", "screened hybrid single point with a search for a lower electronic state in our DFT code, 2 runs (108 atoms): 55 to 134 s each on one H100.", "rev-vdW-DF2 single point in our DFT code (108 atoms): 47 s on 16 vCPUs (AMD EPYC).", "rev-vdW-DF2 relaxation with a search for a lower electronic state in our DFT code, 2 runs (108 atoms): 117 to 388 s each on 16 vCPUs (AMD EPYC 9755).", "r²SCAN+rVV10 spin–orbit single point in our DFT code (108 atoms): 14 s on one H200.", "r²SCAN+rVV10 spin–orbit single point with a search for a lower electronic state in our DFT code, 2 runs (108 atoms): 23 to 41 s each on one H100."]}